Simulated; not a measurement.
{"formula": "CaCu2ZnGa", "space_group": "Imm2", "property": "relaxed structure and formation energy", "method": {"name": "r²SCAN", "program": "dft", "known_error": "On alloys and other crystals with few anions or none in our tests, it missed measured formation enthalpies by 0.05 eV per atom and volumes by 1.5% on average. Its competing phases and elements may have used any of our builds. Put on one zero, their energies agreed within 0.13 meV per atom in nine of ten, but about one magnetic run in fifty ended in another state."}, "notes": ["The hull is built from a list of measured and predicted phases of these elements, in the same method. Most of those were relaxed by a learned potential and then loosely by DFT, which in a few left the potential's cell as it was.", "In our tests the cohesive energies of 22 transition metals missed by 0.4 eV per atom on average, and a compound carries its elements' errors in proportion.", "The states at the Fermi level are averaged over about 0.1 eV.", "A label such as Cu1 counts that element's sites, in the structure's order.", "The formation energy is relative to fcc Ca, fcc Cu, hcp Zn and α-Ga.", "Our list of phases has no other structure of this formula, so none was compared."], "values": {"formation_energy_eV_per_atom": -0.217, "energy_above_hull_meV_per_atom": 85, "cohesive_energy_eV_per_atom": 3.05, "band_gap_eV": 0.0, "states_at_fermi_level_per_eV_per_atom": 0.42, "unenhanced_sommerfeld_coefficient_mJ_per_K2_per_mol_of_atoms": 0.99, "density_g_per_cm3": 5.74, "volume_Å3_per_atom": 17.49, "magnetic_order": "none", "dimensions_of_bonding": 3, "is_polar": true, "nearest_neighbours_Å": {"Cu–Ga": 2.39, "Cu–Zn": 2.42, "Ca–Cu": 3.2}, "neighbours": {"Ca": "8 Cu (4 at 3.20, 2 at 3.22 and 2 at 3.27 Å), 4 Ga at 3.21 Å and 4 Zn (2 at 3.22 and 2 at 3.28 Å)", "Cu1": "1 Ga at 2.39 Å, 2 Zn at 2.42 Å, 2 Cu at 2.47 Å and 4 Ca at 3.20 Å", "Cu2": "2 Ga at 2.45 Å, 2 Cu at 2.47 Å, 4 Zn at 2.97 Å and 4 Ca (2 at 3.22 and 2 at 3.27 Å) [distorted cuboctahedron]", "Zn": "6 Cu (2 at 2.42 and 4 at 2.97 Å), 2 Ga at 2.50 Å and 4 Ca (2 at 3.22 and 2 at 3.28 Å) [distorted cuboctahedron]", "Ga": "3 Cu (1 at 2.39 and 2 at 2.45 Å), 2 Zn at 2.50 Å and 4 Ca at 3.21 Å"}, "lowest_mixture_of_other_formulas": [{"formula": "Ca2Cu7Zn3", "space_group": "P2/m", "share_of_atoms": 0.45, "formation_energy_eV_per_atom": -0.181, "structure_is_by_analogy": true}, {"formula": "CaGa2", "space_group": "P6_3/mmc", "share_of_atoms": 0.3, "formation_energy_eV_per_atom": -0.601, "structure_is_from": "the Materials Project"}, {"formula": "Ca2Cu5Zn5", "space_group": "Pmmm", "share_of_atoms": 0.15, "formation_energy_eV_per_atom": -0.22, "structure_is_from": "Alexandria"}, {"formula": "Cu3Zn", "space_group": "Pm-3m", "share_of_atoms": 0.1, "formation_energy_eV_per_atom": -0.076, "structure_is_by_analogy": true}], "energy_above_that_mixture_meV_per_atom": 85}, "structure": {"cell": {"a": 4.171, "b": 4.237, "c": 9.898}, "sites": [["Ca", "2a", 0, 0, 0], ["Cu", "2a", 0, 0, 0.3804], ["Cu", "2b", 0, 0.5, 0.2519], ["Zn", "2b", 0, 0.5, 0.7554], ["Ga", "2a", 0, 0, 0.6216]], "relaxed_in": "r²SCAN", "before_relaxation": {"source": "a calculated one from the Alexandria database", "space_group": "Imm2", "cell": {"a": 4.061, "b": 4.087, "c": 10.822}, "sites": [["Ca", "2a", 0, 0, 0], ["Cu", "2a", 0, 0, 0.3931], ["Cu", "2b", 0, 0.5, 0.2553], ["Zn", "2b", 0, 0.5, 0.7613], ["Ga", "2a", 0, 0, 0.6181]]}}, "notes_on_the_results": {"notes": ["DFT reaches this structure both by itself and after a learned potential has taken the relaxation's first steps. No distortion of lower symmetry was looked for, except any that an order of spins or orbitals brings, so the crystal may be unstable against one.", "No lower state came from starting with parallel spins."]}, "run_times": {"relaxation_and_ground_state": ["The learned potential PET-MAD, first guess at the structure, which DFT may not use (5 atoms): 13 s on 4 vCPUs (AMD EPYC).", "r²SCAN single point, 6 runs (5 atoms): from 10 s (120 k-points, spin-polarised) to 21 s (1,125 k-points) on 4 vCPUs (AMD EPYC), summing to 85 s.", "r²SCAN relaxation, 3 runs (5 atoms): from 14 s (160 k-points, 5 steps) to 40 s (480 k-points, 11 steps) on 4 vCPUs (AMD EPYC), summing to 86 s.", "r²SCAN relaxation (5 atoms, 1,125 k-points, 7 steps): 19 s on 16 vCPUs (AMD EPYC).", "r²SCAN single point with band energies (5 atoms, 480 k-points, bands at 408 k-points): 36 s on 4 vCPUs (AMD EPYC).", "Together these used 20 vCPU-minutes."]}}